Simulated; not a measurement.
{"formula": "BaRhSn", "space_group": "P2_1/c", "property": "plasma frequency and Fermi velocity", "method": {"name": "r²SCAN", "program": "The DFT code and BoltzTraP2 26.3.1", "known_error": "In our tests on 28 metals, its plasma frequencies missed the measured ones by 13% in the median and were mostly too high, most of all in the magnets Fe and FeSn, at 1.7 and 2.6 times the measured."}, "notes": ["BoltzTraP2 interpolated the bands from 1210 irreducible k-points. The sums over the Fermi surface are at 300 K, without spin–orbit coupling. The plasma frequency is Drude's, unscreened. All electrons are taken to have one mean free path λ, which isn't calculated. Correlations that make electrons heavier are left out."], "values": {"plasma_frequency_eV": 1.95, "rms_fermi_velocity_1e5_m_per_s": 2.87, "resistivity_times_mean_free_path_1e-16_ohm_m2": 39.5, "lowest_plasma_frequency_eV": 1.53, "highest_plasma_frequency_eV": 2.23, "resistivity_times_mean_free_path_along_best_axis_1e-16_ohm_m2": 31.0, "resistivity_times_mean_free_path_along_worst_axis_1e-16_ohm_m2": 61.2}, "structure": {"cell": {"a": 6.767, "b": 7.179, "c": 8.655, "beta": 123.21}, "sites": [["Ba", "4e", 0.2026, 0.1395, 0.4153], ["Rh", "4e", 0.3779, 0.6126, 0.3297], ["Sn", "4e", 0.2983, 0.6343, 0.5916]], "relaxed_in": "r²SCAN", "starting_structure": "a calculated one from the Open Quantum Materials Database"}, "ground_state": {"method": "r²SCAN", "program": "dft", "energy_above_hull_meV_per_atom": 0, "magnetic_order": "none"}, "notes_on_the_results": {"notes": ["The plasma frequency is 2.23 eV along b, 2.03 at 3° from the normal to the ab plane and 1.53 at 3° from a, with a root mean square of 1.95. On their own k-mesh, these sums have 0.52 states per eV and atom at the Fermi level.", "The resistivity times λ is 31.0 × 10⁻¹⁶ Ω m² along b, 36.5 at 8° from the normal to the ab plane and 61.2 at 8° from a, with a harmonic mean of 39.5."]}, "run_times": {"this_property": ["r²SCAN single point with band energies, 7 runs (12 atoms, 126 k-points): from 15 s (bands at 77 k-points) to 61 s (bands at 1,210 k-points) on 16 vCPUs, summing to 3.2 min.", "BoltzTraP2, band interpolation and Boltzmann transport, 4 runs (12 atoms): from 3 s (6 bands, 77 irreducible k-points) to 8 s (7 bands, 1,210 irreducible k-points) on 4 vCPUs (AMD EPYC), summing to 18 s.", "Together these used 53 vCPU-minutes."]}}